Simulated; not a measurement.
{"formula": "Sc2HfSe4", "space_group": "Cmmm", "property": "band gap", "method": {"name": "HSE06, without phonons or spin–orbit coupling", "program": "dft", "known_error": "In our tests HSE06 closed several narrow gaps, of up to 0.3 eV, and an optical one of 0.75 eV. A zero can also be false where the real crystal has a lower symmetry."}, "notes": ["The calculation keeps the crystal's symmetry, so it could miss a gap that needs orbitals or charges to order, or atoms to pair."], "values": {"band_gap_eV": 0.0}, "structure": {"cell": {"a": 7.746, "b": 10.721, "c": 3.791}, "sites": [["Sc", "4e", 0.25, 0.25, 0], ["Hf", "2c", 0.5, 0, 0.5], ["Se", "4g", 0.2514, 0, 0], ["Se", "4j", 0, 0.2452, 0.5]], "relaxed_in": "r²SCAN", "starting_structure": "a calculated one, made by putting other elements into a structure from the Materials Project or the Crystallography Open Database and relaxing it with the learned potential PET-OMat"}, "ground_state": {"method": "r²SCAN", "program": "dft", "energy_above_hull_meV_per_atom": 20, "band_gap_eV": 0.0, "band_gap_with_spin_orbit_eV": 0.0, "magnetic_order": "none"}, "run_times": {"this_property": ["HSE06 single point with band energies (7 atoms, 96 k-points, bands at 4 k-points): 22 s on 16 vCPUs (AMD EPYC)."]}}